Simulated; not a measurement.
{"formula": "Cs2LiScI6", "space_group": "P-3m1", "property": "lattice thermal conductivity", "of": {"temperature_K": 300}, "method": {"name": "the phonons' Boltzmann equation with three-phonon, four-phonon and isotope scattering, and wave-like tunnelling between branches, on forces from r²SCAN+rVV10", "program": "The DFT code, phono3py 4.13 and FourPhonon 1.3, with our own scripts for the force constants", "known_error": "In our tests near 300 K, some in PBEsol, crystals that were too anharmonic for this method or had imaginary modes came out at 0.3 to 4 times the measured value."}, "notes": ["The crystal is taken as perfectly ordered, and any mixing of its elements on one kind of site, as in a solid solution, would usually lower the conductivity, and greatly if their masses differ widely.", "Wavevectors q are in the reciprocal axes of the conventional cell.", "The values leave out spin–orbit coupling.", "The remaining notes are on the crystal's structure and ground state.", "The gap of a halide in r²SCAN+rVV10 is typically 25 to 35% too narrow, by our tests."], "caution": "Some of these results are doubtful; see the notes after them.", "values": {"conductivity_W_per_m_K": null}, "structure": {"cell": {"a": 8.154, "c": 6.892}, "sites": [["Cs", "2d", "1/3", "2/3", 0.2553], ["Li", "1a", 0, 0, 0], ["Sc", "1b", 0, 0, 0.5], ["I", "6i", 0.166, 0.834, 0.7437]], "relaxed_in": "r²SCAN+rVV10", "starting_structure": "a calculated one from the Materials Cloud three-dimensional crystals database, as copied in the data set Massive Atomic Diversity"}, "ground_state": {"method": "r²SCAN+rVV10", "program": "dft", "energy_above_hull_meV_per_atom": 0, "magnetic_order": "none"}, "notes_on_the_results": {"notes": ["The conductivity isn't settled, since at 300 K the calculated widths of its phonons are on average 10.3% of their frequencies, and we trust this perturbation theory only up to 8%. The fitted force constants give no imaginary phonon.", "The solution itself came to 0.34 W/(m K), as a mean over directions. That and the figures below may be far off, and count as no values. In our tests, crystals that were too anharmonic mostly came out at 0.4 to 0.9 times their measured conductivities, but CuI at 4 times. The force constants were fitted to the forces in 96 randomly displaced supercells, with Born charges found by perturbation theory with r²SCAN.", "By direction, the solution came to 0.26 W/(m K) in the plane of a and b, and 0.49 along c.", "The heat capacity is 1.02 MJ/(m³ K). In displacements as large as classical thermal motion's, the cubic forces are 25% of the harmonic ones. The strongest bonds set that figure, which says little of a loosely held atom. Over all the modes, most of which carry little heat, the phonons' widths are on average 10.3% of their frequencies. Four-phonon collisions make 21% of the scattering of those that carry the heat.", "Half of the heat is carried by phonons below 23 cm⁻¹, and nine tenths below 184, in a spectrum that reaches 304 and whose widest gap runs from 128 to 160. Half is carried by free paths of over 4.6 nm, in modes that hold 1.9% of the heat capacity. Half is carried by phonons that are faster than 1.7 km/s, and half by those that live longer than 2.7 ps. These medians follow whichever modes still carry the heat, so more scattering can raise them.", "By frequency, in steps of 25 cm⁻¹ from zero, the shares of the heat are 56, 22, 6, 3, 1, 0, 1, 5 and 5%, with 2% above 225. By branch, counted from the lowest at each wavevector, the first 6 carry 24, 24, 18, 2, 1 and 2%, and the other 24 together 28%.", "These are the 8 modes with the largest shares of the heat on this mesh of 891 wavevectors, each with its number of equivalent wavevectors, its frequency, speed and lifetime, and their joint share: branch 3 at q = (1/9, 0, 0), ×6, 13 cm⁻¹, 2.5 km/s, 17 ps, 5.5%; branch 2 at q = (1/9, 0, 0), ×6, 8 cm⁻¹, 1.4 km/s, 27 ps, 2.9%; branch 1 at q = (1/9, 1/9, 1/11), ×12, 12 cm⁻¹, 2.2 km/s, 6.4 ps, 2.2%; branch 2 at q = (1/9, 0, 1/11), ×6, 11 cm⁻¹, 1.9 km/s, 13 ps, 2.1%; branch 2 at q = (0, 1/9, 1/11), ×6, 11 cm⁻¹, 1.9 km/s, 13 ps, 2.0%; branch 3 at q = (1/9, 0, 1/11), ×6, 14 cm⁻¹, 2.2 km/s, 8.3 ps, 1.7%; branch 3 at q = (1/9, 1/9, 1/11), ×12, 22 cm⁻¹, 2.1 km/s, 5.3 ps, 1.7%; branch 3 at q = (0, 1/9, 1/11), ×6, 14 cm⁻¹, 2.0 km/s, 7.8 ps, 1.4%. The modes nearest Γ also stand for the longer waves that the mesh misses, so their shares, and those of the lowest frequencies, depend on the mesh. The four-phonon rates are sampled at random, so the lifetime and share of a mode that is scattered mostly that way can be far off.", "It would be 25% higher without four-phonon scattering, the same with one isotope of each element, and 1% lower by relaxation times, which treat every collision as resisting the flow. Tunnelling between modes gives 27% of it, or 0.09 W/(m K), which is left out of the shares of the heat above. Our own correction for the longest sound waves, which phono3py's mesh samples poorly, gives 6% of the conductivity. In grains of 100 nm, whose walls scatter every phonon, it is 0.32 W/(m K), or 94% as much. That includes 0.09 W/(m K) of tunnelling, which was calculated again with the walls' scattering added to the modes' widths. Of the heat in those grains, tunnelling aside, half is carried below 24 cm⁻¹ and nine tenths below 190, and the lowest three branches carry 64%. With tunnelling, the conductivity within such a grain is 0.24 W/(m K) along a, 0.24 along b and 0.47 along c. Tunnelling isn't calculated again for the mean values without four-phonon scattering and with one isotope of each element, but is held at 0.09 W/(m K).", "By the fitted force constants, the lowest optical mode at Γ is 21 cm⁻¹, moving the atoms mostly perpendicular to c, with 100% of its kinetic energy on I; and the lowest mode of the waves that double the cell, at M, is 9 cm⁻¹, moving the atoms mostly along c, with 90% of its kinetic energy on I. Under 40 cm⁻¹ the fit can be off by tens of cm⁻¹, and can hide a weak instability. A mode can be low because its atoms are heavy, so these shares needn't show which atom is held most loosely.", "At 300 K its phonons are strongly damped. Heat then also shifts their frequencies, which is left out, and can change the value by a third or more.", "In its harmonic spectrum, by frozen waves, a mode at Γ or on the zone's boundary is too soft, beside the calculation's noise, to be sure of its frequency or that it's real."]}, "run_times": {"this_property": ["Drawing of randomly displaced supercells: 1 s on 4 vCPUs (AMD EPYC).", "r²SCAN+rVV10 single point, 82 runs: from 8 s (40 atoms, 4 k-points) to 21 s (50 atoms, 4 k-points) on 16 vCPUs (AMD EPYC), summing to 17 min.", "r²SCAN+rVV10 single point, 18 runs: from 15 s (30 atoms, 2 k-points) to 25 s (30 atoms, 4 k-points) on 4 vCPUs (AMD EPYC), summing to 6.2 min.", "r²SCAN DFPT permittivity and Born charges with their ground state (10 atoms, 48 k-points, further k-points of its own for the field's response): 26 s on 16 vCPUs (AMD EPYC).", "phono3py and FourPhonon, phonon Boltzmann transport with three-phonon scattering and randomly sampled four-phonon processes, after a fit of force constants to given forces (10 atoms, 891 three-phonon q-points): 3.2 min on 16 vCPUs (Intel Xeon).", "Together these used 6.0 vCPU-hours."]}}